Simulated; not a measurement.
{"material": "amorphous Be₀.₆Nb₀.₄O₁.₆ on GaN", "family": "amorphous insulators on GaN and silicon carbide", "design": {"channel": "GaN", "host": "Be", "guest": "Nb", "share": 0.4, "nitrogen": 0}, "what": "one cell of amorphous Be₀.₆Nb₀.₄O₁.₆", "formula": "Be27Nb18O72", "method": "Quenched from the melt with the learned potential PET-MAD, which also gave the vibrations, and relaxed with its cell in r²SCAN (our DFT code). The gap with vibrations is from one snapshot, so its difference from the gap at rest is noisy. A gap is at Γ. It passes over one filled level for every 20 anions, and up to as many empty ones that are spread over fewer than ten atoms. The optical permittivity is from r²SCAN in VASP.", "check_against_measurements": {"summary": "Barriers for holes were compared with 18 photoemission values from three groups, mostly of simple oxides on GaN. A change of insulator within one group's values was 0.63 eV off, against 1.03 eV for predicting no change, but among the metal oxides alone it was hardly better than predicting no change. Barriers for electrons failed the same check (1.6 eV off, no better than no change), and oxynitrides, the interface's own dipole and the other properties are unchecked.", "properties": {"barrier for holes": {"bar": "missed, with an error in a change of 0.63 eV, where 0.5 was allowed and predicting no change gives 1.03", "least_change_taken_as_resolved": "0.65 eV"}}, "failed": {"barrier for electrons": "an error in a change of 1.63 eV, against a bar of 0.50 and 1.60 for predicting no change"}}, "known_limit": "Against 12 measured cases on GaN and SiC, ten of this method's conduction edges were within about 0.8 eV, as often high as low. MgO's was about 3 eV too low, and that of an oxide of Al and Ti 1.5 eV too high. So a change in the barrier for electrons between insulators was no better than predicting none.", "caveats": ["By our own rule, a cell is partly crystallised if its cations' strongest Bragg peak is over half a perfect crystal's. Glassy ones have 0.15 to 0.4 of it, and some lie between.", "The hybrid's gaps of these glasses can miss those of real films by about 2 eV either way. Silica's is 9.9 eV against a measured 8.9 (Afanas'ev and Stesmans, 2000), and MgO's barriers on GaN are 2.3 eV for holes and 0.1 for electrons, against a measured 1.2 and 2.8 (Supardan and colleagues, 2019)."], "quench_ps": 14.7, "partly_crystallised": false, "density_g_cm3": 3.327, "optical_permittivity_zz": 3.353, "gap_ev": {"r2scan": 3.597, "hse06": 4.651, "dielectric_dependent_pbe0": 5.877, "dielectric_dependent_pbe0_with_vibrations": 5.669}, "cations": {"Be": {"anions_around": 3.63, "median_bond_angstrom": 1.612}, "Nb": {"anions_around": 5.111, "median_bond_angstrom": 1.927}}, "largest_force_left_ev_angstrom": 0.049, "structure_from_learned_potential": {"lattice_angstrom": [[11.571, 0.0, 0.0], [0.0, 11.571, 0.0], [0.0, 0.0, 11.571]], "sites_fractional": [["O", 0.1687, 0.7126, 0.1241], ["O", 0.4736, 0.7061, 0.1277], ["O", 0.9334, 0.6808, 0.8985], ["O", 0.8957, 0.2425, 0.5787], ["Be", 0.879, 0.2902, 0.4567], ["O", 0.0223, 0.9015, 0.7796], ["O", 0.3571, 0.7166, 0.9355], ["Be", 0.6383, 0.0347, 0.6429], ["Nb", 0.9978, 0.4184, 0.2724], ["Be", 0.5641, 0.3507, 0.0732], ["O", 0.3134, 0.6137, 0.303], ["Be", 0.4744, 0.1614, 0.5108], ["Be", 0.8016, 0.7029, 0.2127], ["O", 0.7141, 0.0756, 0.0368], ["Be", 0.8486, 0.9644, 0.5176], ["O", 0.9953, 0.6703, 0.6587], ["Be", 0.4847, 0.7542, 0.9914], ["Nb", 0.6299, 0.5218, 0.8952], ["Be", 0.1649, 0.1342, 0.9637], ["Be", 0.2111, 0.5642, 0.3786], ["O", 0.0621, 0.2698, 0.2334], ["O", 0.1363, 0.0293, 0.8874], ["O", 0.5833, 0.6683, 0.9522], ["O", 0.2, 0.5974, 0.7507], ["Be", 0.4601, 0.4149, 0.7642], ["Nb", 0.3212, 0.6447, 0.1516], ["O", 0.9224, 0.6527, 0.1285], ["O", 0.7751, 0.4825, 0.977], ["O", 0.2716, 0.9144, 0.0505], ["O", 0.0101, 0.2206, 0.7761], ["O", 0.9118, 0.0582, 0.9219], ["Be", 0.764, 0.3459, 0.9574], ["O", 0.0362, 0.8055, 0.2573], ["Nb", 0.348, 0.6337, 0.8018], ["Nb", 0.8222, 0.07, 0.2859], ["O", 0.0631, 0.1988, 0.011], ["Nb", 0.5443, 0.1375, 0.2362], ["Be", 0.4152, 0.4513, 0.0129], ["O", 0.927, 0.4483, 0.7693], ["O", 0.9043, 0.1107, 0.1499], ["O", 0.5366, 0.1237, 0.6203], ["O", 0.4448, 0.0596, 0.1421], ["O", 0.2426, 0.4359, 0.4276], ["O", 0.5465, 0.4893, 0.0638], ["O", 0.631, 0.3249, 0.95], ["Be", 0.8428, 0.121, 0.5971], ["Nb", 0.1461, 0.709, 0.627], ["O", 0.745, 0.0466, 0.5518], ["O", 0.3031, 0.2372, 0.2228], ["O", 0.4333, 0.3123, 0.0267], ["O", 0.1208, 0.0553, 0.207], ["O", 0.4576, 0.6884, 0.6902], ["Nb", 0.3865, 0.0111, 0.971], ["Be", 0.9657, 0.1825, 0.9123], ["Nb", 0.1965, 0.1609, 0.3152], ["O", 0.7328, 0.6228, 0.7934], ["Nb", 0.162, 0.8839, 0.1689], ["O", 0.2707, 0.8664, 0.2791], ["O", 0.4544, 0.2814, 0.7904], ["O", 0.5166, 0.108, 0.9253], ["O", 0.9309, 0.4024, 0.4136], ["Be", 0.5869, 0.6189, 0.1009], ["Be", 0.4605, 0.2079, 0.6857], ["O", 0.6877, 0.0364, 0.7775], ["Be", 0.9295, 0.3254, 0.8112], ["O", 0.5789, 0.9046, 0.64], ["O", 0.1074, 0.8688, 0.5945], ["O", 0.1143, 0.2068, 0.4553], ["O", 0.8282, 0.8397, 0.178], ["O", 0.8667, 0.2791, 0.9174], ["O", 0.2896, 0.1494, 0.002], ["O", 0.713, 0.6228, 0.1538], ["O", 0.3742, 0.4688, 0.6613], ["O", 0.9518, 0.0383, 0.5987], ["Be", 0.8447, 0.0858, 0.0292], ["Be", 0.3404, 0.2385, 0.0899], ["Be", 0.3173, 0.9218, 0.3915], ["Nb", 0.8912, 0.7883, 0.0218], ["O", 0.8842, 0.9496, 0.3778], ["O", 0.1482, 0.3362, 0.643], ["Be", 0.0111, 0.9715, 0.9009], ["Nb", 0.1865, 0.9492, 0.7474], ["O", 0.3126, 0.5047, 0.0834], ["Be", 0.9093, 0.8348, 0.2938], ["O", 0.5139, 0.8909, 0.9672], ["Be", 0.8136, 0.5392, 0.1015], ["O", 0.4173, 0.4983, 0.8763], ["O", 0.2624, 0.7987, 0.7238], ["O", 0.1792, 0.0831, 0.6535], ["Be", 0.0504, 0.6733, 0.202], ["Nb", 0.6535, 0.9862, 0.9202], ["O", 0.8444, 0.7132, 0.3503], ["Be", 0.5118, 0.2505, 0.9112], ["O", 0.38, 0.2451, 0.5662], ["O", 0.0173, 0.8846, 0.021], ["Nb", 0.062, 0.1943, 0.6198], ["O", 0.6699, 0.0324, 0.2683], ["O", 0.8302, 0.2021, 0.3663], ["O", 0.8123, 0.5851, 0.5825], ["O", 0.6272, 0.7254, 0.4847], ["Nb", 0.2847, 0.3775, 0.5676], ["O", 0.8804, 0.4399, 0.1746], ["O", 0.0881, 0.5577, 0.2814], ["O", 0.3915, 0.8582, 0.4809], ["Be", 0.0328, 0.1707, 0.137], ["O", 0.1893, 0.6436, 0.493], ["Nb", 0.79, 0.7133, 0.5038], ["Be", 0.9816, 0.9087, 0.6471], ["O", 0.2792, 0.05, 0.3905], ["O", 0.7638, 0.8557, 0.9465], ["O", 0.5972, 0.2749, 0.1821], ["Nb", 0.5036, 0.7919, 0.5721], ["O", 0.5905, 0.4576, 0.7571], ["O", 0.3372, 0.9869, 0.8187], ["O", 0.8619, 0.8405, 0.5789], ["O", 0.4961, 0.1562, 0.3844], ["Nb", 0.8852, 0.5983, 0.7649]]}, "structure_after_r2scan": {"lattice_angstrom": [[11.706, -0.046, -0.071], [-0.046, 11.534, -0.039], [-0.071, -0.039, 11.341]], "sites_fractional": [["O", 0.1668, 0.7117, 0.1208], ["O", 0.4751, 0.7054, 0.1308], ["O", 0.9315, 0.6828, 0.8983], ["O", 0.8964, 0.2403, 0.5814], ["Be", 0.8781, 0.2854, 0.4565], ["O", 0.0217, 0.8966, 0.7829], ["O", 0.3572, 0.7124, 0.9383], ["Be", 0.6392, 0.0382, 0.6417], ["Nb", 0.9932, 0.4167, 0.2718], ["Be", 0.5701, 0.352, 0.0719], ["O", 0.3076, 0.6144, 0.2998], ["Be", 0.4746, 0.1646, 0.5044], ["Be", 0.8034, 0.7043, 0.2138], ["O", 0.714, 0.077, 0.04], ["Be", 0.848, 0.9627, 0.5223], ["O", 0.9912, 0.6636, 0.6583], ["Be", 0.4854, 0.7543, 0.9918], ["Nb", 0.6273, 0.5229, 0.8911], ["Be", 0.1665, 0.1355, 0.9645], ["Be", 0.206, 0.5621, 0.3743], ["O", 0.0589, 0.2694, 0.2358], ["O", 0.1366, 0.0269, 0.8911], ["O", 0.5826, 0.6696, 0.9508], ["O", 0.1989, 0.5925, 0.7513], ["Be", 0.4607, 0.4155, 0.7604], ["Nb", 0.3218, 0.6459, 0.1462], ["O", 0.9199, 0.6547, 0.1283], ["O", 0.7753, 0.4859, 0.9723], ["O", 0.2754, 0.9118, 0.053], ["O", 0.0118, 0.2228, 0.7812], ["O", 0.9125, 0.0575, 0.9204], ["Be", 0.7643, 0.348, 0.956], ["O", 0.0382, 0.803, 0.2605], ["Nb", 0.3467, 0.6306, 0.7992], ["Nb", 0.8234, 0.0599, 0.2837], ["O", 0.066, 0.1985, 0.0133], ["Nb", 0.5563, 0.1398, 0.2314], ["Be", 0.4205, 0.4506, 0.0133], ["O", 0.9206, 0.4443, 0.7688], ["O", 0.9068, 0.1061, 0.1491], ["O", 0.5368, 0.1245, 0.6153], ["O", 0.4462, 0.0687, 0.1407], ["O", 0.2377, 0.4331, 0.4247], ["O", 0.5496, 0.4897, 0.0653], ["O", 0.6322, 0.3274, 0.944], ["Be", 0.844, 0.1189, 0.6026], ["Nb", 0.14, 0.7048, 0.6274], ["O", 0.7462, 0.0454, 0.5531], ["O", 0.2982, 0.2444, 0.2202], ["O", 0.4393, 0.311, 0.028], ["O", 0.1227, 0.0552, 0.2076], ["O", 0.4532, 0.6935, 0.6903], ["Nb", 0.3853, 0.0103, 0.9715], ["Be", 0.9685, 0.1818, 0.9145], ["Nb", 0.1983, 0.1655, 0.3148], ["O", 0.7299, 0.6247, 0.7901], ["Nb", 0.16, 0.882, 0.1688], ["O", 0.2651, 0.8688, 0.2847], ["O", 0.4537, 0.2821, 0.7868], ["O", 0.5169, 0.1071, 0.9225], ["O", 0.9291, 0.3992, 0.4156], ["Be", 0.5877, 0.6205, 0.102], ["Be", 0.4592, 0.2071, 0.6805], ["O", 0.6907, 0.0448, 0.7786], ["Be", 0.9283, 0.3234, 0.815], ["O", 0.581, 0.9063, 0.6474], ["O", 0.1028, 0.8658, 0.5937], ["O", 0.1153, 0.2083, 0.4585], ["O", 0.8315, 0.8438, 0.1815], ["O", 0.8662, 0.277, 0.9234], ["O", 0.2916, 0.1507, 0.9989], ["O", 0.7137, 0.6263, 0.153], ["O", 0.3723, 0.4721, 0.6599], ["O", 0.951, 0.0359, 0.6045], ["Be", 0.8437, 0.0898, 0.0262], ["Be", 0.3448, 0.2384, 0.0898], ["Be", 0.3191, 0.9294, 0.3933], ["Nb", 0.8889, 0.7918, 0.0206], ["O", 0.8884, 0.9465, 0.3834], ["O", 0.1528, 0.3338, 0.6488], ["Be", 0.0117, 0.9716, 0.9029], ["Nb", 0.1832, 0.9456, 0.748], ["O", 0.3164, 0.5037, 0.0798], ["Be", 0.9141, 0.8321, 0.2995], ["O", 0.5128, 0.8914, 0.9669], ["Be", 0.8127, 0.5418, 0.1003], ["O", 0.4231, 0.4974, 0.8755], ["O", 0.2561, 0.7944, 0.7269], ["O", 0.1756, 0.0817, 0.6555], ["Be", 0.0499, 0.6719, 0.2004], ["Nb", 0.6513, 0.9886, 0.9189], ["O", 0.8465, 0.7119, 0.3518], ["Be", 0.5124, 0.2499, 0.9084], ["O", 0.3797, 0.245, 0.5613], ["O", 0.0171, 0.8862, 0.0252], ["Nb", 0.0615, 0.1934, 0.6214], ["O", 0.67, 0.026, 0.2722], ["O", 0.8327, 0.1938, 0.3647], ["O", 0.8063, 0.5822, 0.5819], ["O", 0.6266, 0.7299, 0.4839], ["Nb", 0.2829, 0.3758, 0.5664], ["O", 0.8751, 0.4394, 0.1733], ["O", 0.085, 0.5559, 0.2791], ["O", 0.396, 0.8665, 0.4815], ["Be", 0.0329, 0.1674, 0.1393], ["O", 0.1833, 0.6405, 0.491], ["Nb", 0.7869, 0.7126, 0.5051], ["Be", 0.9798, 0.905, 0.6496], ["O", 0.2857, 0.0584, 0.3911], ["O", 0.7617, 0.8584, 0.9458], ["O", 0.6129, 0.2767, 0.1785], ["Nb", 0.5049, 0.7962, 0.5725], ["O", 0.5887, 0.4604, 0.7485], ["O", 0.3347, 0.9864, 0.8161], ["O", 0.859, 0.8386, 0.5855], ["O", 0.5032, 0.1679, 0.3774], ["Nb", 0.8802, 0.5947, 0.7653]]}, "run_times": ["r²SCAN and HSE06 on the channel's crystal in our DFT code (4 atoms): 11 s on 16 vCPUs (Intel Xeon).", "melt, quench and vibrations of the glass with PET-MAD, 6 runs (117 atoms): 2,895 to 3,634 s each on 4 vCPUs (AMD EPYC).", "r²SCAN relaxation of the glass in our DFT code, 6 runs (117 atoms): 125 to 491 s each on 16 vCPUs (AMD EPYC).", "levels of the glass in our DFT code, once with HSE06 and twice with dielectric-dependent PBE0, 6 runs (117 atoms): 231 to 994 s each on 16 vCPUs (AMD EPYC, Intel Xeon).", "melt and quench of the insulator on the channel with PET-MAD, 10 runs (307 atoms): 1,601 to 3,157 s each on 16 vCPUs (AMD EPYC).", "r²SCAN relaxation of the stack in our DFT code, 10 runs (397 atoms): 401 to 808 s each on 16 vCPUs (AMD EPYC)."]}